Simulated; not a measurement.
{"material": "amorphous Sc₂O₃ on InP", "family": "amorphous insulators on silicon, germanium and other cubic channels", "design": {"channel": "InP", "host": "Sc", "guest": "Sc", "share": 0.4, "nitrogen": 0}, "what": "one periodic stack of amorphous Sc₂O₃ and InP(001), with two interfaces", "formula": "In48Sc58O99P40", "method": "A stack is periodic, with two abrupt interfaces on InP(001), and has no native oxide, interlayer, hydrogen or fixed charge. Both of the channel's faces end in In. The insulator has just enough extra anions to take the electrons of the faces' cut bonds. The insulator was melted and quenched between the faces by the learned potential PET-MAD, with every mass set to 25 u, under restraints that keep the channel whole, its back bonds free of anions, the anions apart and the film unpolarised. Then r²SCAN relaxed it for up to about eight steps at one k-point, with the channel's inner planes held, and lined up the two sides by the potentials at their atoms. The insulator's edges are medians over 6 cells of the glass alone, which PET-MAD quenched and r²SCAN relaxed. They are from PBE0 with 1/ε∞ of exact exchange, in one snapshot of PET-MAD's zero-point and 300 K vibrations. The channel's edges are HSE06's at r²SCAN's lattice, with the valence edge raised as spin–orbit coupling raises r²SCAN's. The code is our DFT code, but for the channel's lattice and spin–orbit shift and the glass's ε∞, which are VASP's.", "check_against_measurements": {"summary": "This method failed its check, against internal photoemission from one group on 12 channels and photoemission from seven groups on silicon. Between channels, a change in the insulator's conduction edge over the channel's valence edge was 0.68 eV off (root mean square), where 0.5 was allowed and predicting no change gives 0.70. A change of insulator was 0.69 eV off for electrons, against 0.64, and 0.87 for holes, against 0.92. Without silica, both were about twice as far off as predicting no change. Against internal photoemission, the conduction edges of insulators other than silica lay 0.5 eV too low on silicon, on average, and 0.5 eV too high on germanium. Barriers for holes were 0.7 eV too high on average, and Al₂O₃'s and HfO₂'s on silicon 0.9 to 2.3 eV too high. Nine of the alloy channels weren't compared, SiGe among them. The channel's gap, which the barrier for electrons subtracts, is unchecked, as are the density, the permittivity and the bonds.", "properties": {}}, "caveats": ["The potential feels no long-range field, and it sets where the ions near the interface end up, and so the interface's dipole. Melting eight pairs again in r²SCAN moved their mean barriers by up to 0.7 eV, and the standard errors leave that out.", "A stack has a gap if r²SCAN gives it over 0.3 eV at its one k-point. The others are averaged in, and the mean is unsound if they are the majority.", "By our own rule, a cell is partly crystallised if its cations' strongest Bragg peak is over half a perfect crystal's. Glassy ones have 0.15 to 0.4 of it, and some lie between.", "The hybrid's gaps of these glasses can miss those of real films by about 2 eV either way. Silica's is 9.9 eV against a measured 8.9 (Afanas'ev and Stesmans, 2000)."], "this_stack": {"electron_barrier_ev": 2.545, "hole_barrier_ev": 1.903, "r2scan_gap_at_one_k_point_ev": 1.833}, "mean_of_all_stacks": {"electron_barrier_ev": 2.495, "hole_barrier_ev": 1.953, "percent_with_a_gap": 100.0}, "partly_crystallised": false, "strongest_bragg_peak_of_the_cations": 0.238, "mean_atom_of_the_channel_faces": {"bonds_to_insulator_anions": 2.312, "bonds_to_insulator_cations": 0.25, "bonds_along_the_face": 0.0, "share_with_under_four_bonds": 0.0}, "largest_force_left_ev_angstrom": 0.096, "quench_ps": 13.8, "structure_from_learned_potential": {"lattice_angstrom": [[11.81, 0.0, 0.0], [0.0, 11.81, 0.0], [0.0, 0.0, 33.356]], "sites_fractional": [["In", 0.0034, 0.0003, 0.446], ["In", 0.2478, 0.2521, 0.4371], ["In", 0.0285, 0.5131, 0.4366], ["In", 0.2558, 0.7345, 0.4546], ["In", 0.5001, 0.975, 0.4362], ["In", 0.8051, 0.2822, 0.4444], ["In", 0.4834, 0.4742, 0.44], ["In", 0.7535, 0.7796, 0.4499], ["P", 0.1311, 0.3761, 0.3915], ["P", 0.382, 0.1212, 0.3991], ["P", 0.134, 0.8676, 0.4058], ["P", 0.3782, 0.6271, 0.3999], ["P", 0.639, 0.3717, 0.4033], ["P", 0.8878, 0.1293, 0.3981], ["P", 0.6329, 0.8659, 0.3942], ["P", 0.8749, 0.6382, 0.4053], ["In", 0.0022, 0.2513, 0.3517], ["In", 0.2487, 0.9969, 0.3561], ["In", 0.0033, 0.7542, 0.3567], ["In", 0.2572, 0.5075, 0.3529], ["In", 0.5066, 0.251, 0.3551], ["In", 0.7564, 0.0064, 0.3546], ["In", 0.4975, 0.7461, 0.353], ["In", 0.7535, 0.5075, 0.3569], ["P", 0.125, 0.125, 0.3098], ["P", 0.375, 0.375, 0.3098], ["P", 0.125, 0.625, 0.3098], ["P", 0.375, 0.875, 0.3098], ["P", 0.625, 0.125, 0.3098], ["P", 0.875, 0.375, 0.3098], ["P", 0.625, 0.625, 0.3098], ["P", 0.875, 0.875, 0.3098], ["In", 0.0, 0.0, 0.2655], ["In", 0.25, 0.25, 0.2655], ["In", 0.0, 0.5, 0.2655], ["In", 0.25, 0.75, 0.2655], ["In", 0.5, 0.0, 0.2655], ["In", 0.75, 0.25, 0.2655], ["In", 0.5, 0.5, 0.2655], ["In", 0.75, 0.75, 0.2655], ["P", 0.125, 0.375, 0.2213], ["P", 0.375, 0.125, 0.2213], ["P", 0.125, 0.875, 0.2213], ["P", 0.375, 0.625, 0.2213], ["P", 0.625, 0.375, 0.2213], ["P", 0.875, 0.125, 0.2213], ["P", 0.625, 0.875, 0.2213], ["P", 0.875, 0.625, 0.2213], ["In", 0.0, 0.25, 0.177], ["In", 0.25, 0.0, 0.177], ["In", 0.0, 0.75, 0.177], ["In", 0.25, 0.5, 0.177], ["In", 0.5, 0.25, 0.177], ["In", 0.75, 0.0, 0.177], ["In", 0.5, 0.75, 0.177], ["In", 0.75, 0.5, 0.177], ["P", 0.125, 0.125, 0.1328], ["P", 0.375, 0.375, 0.1328], ["P", 0.125, 0.625, 0.1328], ["P", 0.375, 0.875, 0.1328], ["P", 0.625, 0.125, 0.1328], ["P", 0.875, 0.375, 0.1328], ["P", 0.625, 0.625, 0.1328], ["P", 0.875, 0.875, 0.1328], ["In", 0.004, 0.9982, 0.0867], ["In", 0.2464, 0.2517, 0.0877], ["In", 0.0003, 0.5017, 0.0853], ["In", 0.2485, 0.7495, 0.0878], ["In", 0.5084, 0.9937, 0.0887], ["In", 0.7606, 0.2412, 0.0898], ["In", 0.4981, 0.5061, 0.0892], ["In", 0.7504, 0.7479, 0.0869], ["P", 0.1334, 0.3792, 0.0375], ["P", 0.3811, 0.1222, 0.0474], ["P", 0.1214, 0.8615, 0.0401], ["P", 0.3811, 0.6348, 0.0414], ["P", 0.6313, 0.3755, 0.052], ["P", 0.9006, 0.1441, 0.0436], ["P", 0.6349, 0.8803, 0.0376], ["P", 0.8644, 0.6184, 0.0412], ["In", 0.0207, 0.2793, 0.9804], ["In", 0.2651, 0.9873, 0.0049], ["In", 0.9632, 0.7546, 0.9934], ["In", 0.283, 0.4882, 0.9971], ["In", 0.4994, 0.2658, 0.0075], ["In", 0.7891, 0.0093, 0.0016], ["In", 0.4896, 0.7686, 0.9941], ["In", 0.7435, 0.4675, 0.9959], ["O", 0.6187, 0.8358, 0.7503], ["O", 0.0407, 0.9575, 0.5061], ["Sc", 0.2922, 0.4945, 0.5055], ["O", 0.4174, 0.3924, 0.9769], ["O", 0.1472, 0.3382, 0.8458], ["Sc", 0.0954, 0.6879, 0.8987], ["Sc", 0.234, 0.6922, 0.7363], ["Sc", 0.6588, 0.6346, 0.9044], ["O", 0.1989, 0.068, 0.801], ["O", 0.0545, 0.5116, 0.8875], ["Sc", 0.0248, 0.0233, 0.9382], ["Sc", 0.7684, 0.6728, 0.6262], ["Sc", 0.8355, 0.5077, 0.694], ["Sc", 0.0331, 0.1682, 0.6032], ["Sc", 0.2473, 0.99, 0.6018], ["O", 0.1531, 0.4087, 0.5303], ["O", 0.1563, 0.6381, 0.7889], ["Sc", 0.8775, 0.0754, 0.8107], ["O", 0.8007, 0.0229, 0.8618], ["O", 0.5663, 0.6288, 0.7325], ["Sc", 0.0161, 0.2601, 0.8751], ["O", 0.5257, 0.8772, 0.5573], ["Sc", 0.2382, 0.2139, 0.6621], ["O", 0.9251, 0.1605, 0.9458], ["Sc", 0.2631, 0.1588, 0.9178], ["O", 0.5664, 0.4048, 0.817], ["Sc", 0.9735, 0.6104, 0.5736], ["Sc", 0.161, 0.4088, 0.721], ["O", 0.6579, 0.791, 0.6133], ["O", 0.9126, 0.9143, 0.9713], ["Sc", 0.5284, 0.04, 0.9535], ["O", 0.2683, 0.5515, 0.8563], ["O", 0.4825, 0.4786, 0.6475], ["O", 0.6592, 0.7541, 0.5028], ["Sc", 0.7327, 0.7048, 0.7442], ["O", 0.0277, 0.1991, 0.5432], ["Sc", 0.0374, 0.7845, 0.7924], ["Sc", 0.6116, 0.4924, 0.7648], ["Sc", 0.3913, 0.8697, 0.9016], ["O", 0.9274, 0.5795, 0.6317], ["O", 0.8834, 0.3906, 0.9654], ["Sc", 0.4856, 0.7061, 0.518], ["O", 0.1461, 0.1352, 0.466], ["Sc", 0.4678, 0.2758, 0.8338], ["O", 0.2057, 0.8484, 0.8218], ["O", 0.5788, 0.9159, 0.8223], ["Sc", 0.5693, 0.339, 0.6633], ["Sc", 0.8331, 0.6342, 0.8278], ["Sc", 0.2242, 0.3921, 0.586], ["O", 0.7505, 0.5845, 0.9494], ["Sc", 0.2663, 0.9345, 0.772], ["O", 0.6934, 0.5457, 0.598], ["Sc", 0.0942, 0.5007, 0.8231], ["O", 0.5842, 0.1112, 0.7194], ["Sc", 0.3997, 0.2997, 0.7358], ["O", 0.3766, 0.7529, 0.7738], ["O", 0.5736, 0.0396, 0.4902], ["O", 0.7791, 0.6657, 0.6869], ["O", 0.2182, 0.4072, 0.6526], ["O", 0.4079, 0.8619, 0.4771], ["O", 0.078, 0.0006, 0.5872], ["O", 0.4925, 0.8863, 0.6665], ["Sc", 0.139, 0.0875, 0.5224], ["O", 0.0892, 0.3864, 0.7727], ["O", 0.9792, 0.9364, 0.8189], ["O", 0.0767, 0.7499, 0.5569], ["O", 0.3328, 0.4549, 0.7284], ["O", 0.8809, 0.7298, 0.7766], ["O", 0.7986, 0.1978, 0.4972], ["O", 0.3025, 0.0553, 0.6528], ["Sc", 0.8947, 0.5046, 0.9173], ["Sc", 0.4406, 0.9745, 0.5217], ["O", 0.928, 0.489, 0.8151], ["Sc", 0.5831, 0.0007, 0.7677], ["Sc", 0.2904, 0.7031, 0.8283], ["O", 0.6715, 0.6431, 0.802], ["O", 0.2932, 0.0076, 0.8892], ["Sc", 0.3891, 0.6138, 0.9033], ["O", 0.3043, 0.6845, 0.5162], ["Sc", 0.7658, 0.2391, 0.9332], ["O", 0.7675, 0.7498, 0.8731], ["O", 0.1716, 0.0788, 0.9637], ["O", 0.5493, 0.1389, 0.8118], ["O", 0.3608, 0.3009, 0.8877], ["O", 0.7562, 0.3857, 0.6643], ["O", 0.8508, 0.2514, 0.7302], ["Sc", 0.4801, 0.7803, 0.7169], ["O", 0.6882, 0.0939, 0.9598], ["O", 0.6106, 0.3385, 0.6039], ["O", 0.5015, 0.7247, 0.9339], ["O", 0.1472, 0.5649, 0.5964], ["O", 0.9844, 0.2118, 0.8142], ["O", 0.0619, 0.1853, 0.6639], ["O", 0.9899, 0.6579, 0.9428], ["Sc", 0.1776, 0.2378, 0.7936], ["O", 0.9929, 0.4211, 0.6913], ["O", 0.1649, 0.5809, 0.4675], ["O", 0.5739, 0.3496, 0.7299], ["O", 0.6221, 0.2549, 0.885], ["Sc", 0.6262, 0.0449, 0.8561], ["O", 0.3625, 0.4505, 0.5629], ["O", 0.306, 0.8324, 0.5993], ["O", 0.8573, 0.7419, 0.5745], ["O", 0.8576, 0.3244, 0.8888], ["O", 0.4788, 0.5542, 0.4947], ["Sc", 0.5466, 0.7598, 0.8067], ["O", 0.1989, 0.2246, 0.6009], ["Sc", 0.3452, 0.5303, 0.6765], ["O", 0.7458, 0.062, 0.7753], ["O", 0.9351, 0.388, 0.4668], ["O", 0.8305, 0.9364, 0.462], ["Sc", 0.9746, 0.8887, 0.5553], ["O", 0.9088, 0.4574, 0.5583], ["O", 0.6465, 0.3339, 0.9615], ["Sc", 0.7494, 0.0439, 0.5002], ["Sc", 0.9086, 0.3526, 0.7788], ["Sc", 0.1466, 0.9812, 0.8539], ["Sc", 0.7743, 0.3902, 0.6023], ["O", 0.4732, 0.6598, 0.5773], ["Sc", 0.7074, 0.8247, 0.557], ["Sc", 0.2187, 0.4193, 0.8954], ["O", 0.0929, 0.1138, 0.8874], ["Sc", 0.2319, 0.7042, 0.5702], ["Sc", 0.503, 0.3503, 0.924], ["O", 0.766, 0.2907, 0.8027], ["O", 0.7784, 0.4988, 0.7486], ["Sc", 0.6958, 0.2158, 0.7521], ["Sc", 0.4516, 0.0435, 0.6869], ["O", 0.4232, 0.2396, 0.677], ["O", 0.4348, 0.1745, 0.9507], ["O", 0.3455, 0.3786, 0.4646], ["O", 0.5265, 0.5091, 0.9023], ["O", 0.8926, 0.2609, 0.6157], ["O", 0.7665, 0.5256, 0.8734], ["Sc", 0.8909, 0.866, 0.8685], ["O", 0.4002, 0.9149, 0.9685], ["O", 0.2267, 0.2507, 0.7251], ["O", 0.2621, 0.7517, 0.8969], ["O", 0.1362, 0.2996, 0.929], ["O", 0.3467, 0.2752, 0.7931], ["Sc", 0.713, 0.3705, 0.8514], ["O", 0.1598, 0.5813, 0.6983], ["O", 0.2975, 0.0386, 0.5456], ["O", 0.0393, 0.8903, 0.8992], ["O", 0.3544, 0.6922, 0.6905], ["Sc", 0.5239, 0.4932, 0.5894], ["Sc", 0.4868, 0.8058, 0.6117], ["Sc", 0.9196, 0.2692, 0.6758], ["O", 0.807, 0.9574, 0.5484], ["Sc", 0.9905, 0.3512, 0.5227], ["O", 0.412, 0.9657, 0.7397], ["O", 0.1522, 0.836, 0.7441], ["O", 0.4467, 0.7289, 0.8552], ["Sc", 0.08, 0.5264, 0.6511], ["O", 0.2673, 0.5379, 0.9379], ["O", 0.5319, 0.9781, 0.9004], ["O", 0.9925, 0.7142, 0.8486]]}, "structure_after_r2scan": {"lattice_angstrom": [[11.81, 0.0, 0.0], [0.0, 11.81, 0.0], [0.0, 0.0, 33.356]], "sites_fractional": [["In", 0.9896, 0.9968, 0.4467], ["In", 0.2354, 0.2468, 0.438], ["In", 0.0177, 0.509, 0.4364], ["In", 0.2443, 0.7329, 0.4545], ["In", 0.486, 0.9685, 0.4368], ["In", 0.7919, 0.2799, 0.4431], ["In", 0.469, 0.4703, 0.4425], ["In", 0.7378, 0.7773, 0.4512], ["P", 0.1241, 0.3738, 0.3918], ["P", 0.374, 0.12, 0.3996], ["P", 0.1254, 0.8674, 0.4063], ["P", 0.3714, 0.6257, 0.4008], ["P", 0.6278, 0.3733, 0.4037], ["P", 0.8805, 0.1277, 0.3982], ["P", 0.6236, 0.8655, 0.3945], ["P", 0.867, 0.6385, 0.4059], ["In", 0.9981, 0.2472, 0.3518], ["In", 0.2442, 0.9938, 0.3564], ["In", 0.9995, 0.7517, 0.3572], ["In", 0.2536, 0.5041, 0.3535], ["In", 0.5022, 0.2482, 0.3555], ["In", 0.7518, 0.0029, 0.3549], ["In", 0.4929, 0.7415, 0.3532], ["In", 0.7498, 0.5054, 0.3573], ["P", 0.125, 0.125, 0.3098], ["P", 0.375, 0.375, 0.3098], ["P", 0.125, 0.625, 0.3098], ["P", 0.375, 0.875, 0.3098], ["P", 0.625, 0.125, 0.3098], ["P", 0.875, 0.375, 0.3098], ["P", 0.625, 0.625, 0.3098], ["P", 0.875, 0.875, 0.3098], ["In", 0.0, 0.0, 0.2655], ["In", 0.25, 0.25, 0.2655], ["In", 0.0, 0.5, 0.2655], ["In", 0.25, 0.75, 0.2655], ["In", 0.5, 0.0, 0.2655], ["In", 0.75, 0.25, 0.2655], ["In", 0.5, 0.5, 0.2655], ["In", 0.75, 0.75, 0.2655], ["P", 0.125, 0.375, 0.2213], ["P", 0.375, 0.125, 0.2213], ["P", 0.125, 0.875, 0.2213], ["P", 0.375, 0.625, 0.2213], ["P", 0.625, 0.375, 0.2213], ["P", 0.875, 0.125, 0.2213], ["P", 0.625, 0.875, 0.2213], ["P", 0.875, 0.625, 0.2213], ["In", 0.0, 0.25, 0.177], ["In", 0.25, 0.0, 0.177], ["In", 0.0, 0.75, 0.177], ["In", 0.25, 0.5, 0.177], ["In", 0.5, 0.25, 0.177], ["In", 0.75, 0.0, 0.177], ["In", 0.5, 0.75, 0.177], ["In", 0.75, 0.5, 0.177], ["P", 0.125, 0.125, 0.1328], ["P", 0.375, 0.375, 0.1328], ["P", 0.125, 0.625, 0.1328], ["P", 0.375, 0.875, 0.1328], ["P", 0.625, 0.125, 0.1328], ["P", 0.875, 0.375, 0.1328], ["P", 0.625, 0.625, 0.1328], ["P", 0.875, 0.875, 0.1328], ["In", 0.0011, 1.0, 0.0863], ["In", 0.2463, 0.2516, 0.0869], ["In", 0.9988, 0.5022, 0.0854], ["In", 0.2452, 0.7516, 0.0874], ["In", 0.5054, 0.9947, 0.0882], ["In", 0.7597, 0.2426, 0.0902], ["In", 0.4944, 0.5091, 0.0893], ["In", 0.748, 0.7487, 0.087], ["P", 0.1236, 0.3746, 0.0376], ["P", 0.3786, 0.1208, 0.0455], ["P", 0.1123, 0.8597, 0.0397], ["P", 0.3747, 0.6334, 0.0409], ["P", 0.6276, 0.3759, 0.0536], ["P", 0.894, 0.1438, 0.0427], ["P", 0.6266, 0.8756, 0.0378], ["P", 0.8581, 0.6153, 0.0419], ["In", 0.0008, 0.2768, 0.9811], ["In", 0.2511, 0.99, 0.0045], ["In", 0.9476, 0.757, 0.9945], ["In", 0.2739, 0.4835, 0.9983], ["In", 0.5032, 0.2642, 0.0073], ["In", 0.7712, 0.0121, 0.0026], ["In", 0.4769, 0.7696, 0.9929], ["In", 0.7301, 0.4681, 0.9965], ["O", 0.5859, 0.8336, 0.7505], ["O", 0.0214, 0.9567, 0.507], ["Sc", 0.2718, 0.4905, 0.5058], ["O", 0.4071, 0.3859, 0.9797], ["O", 0.1173, 0.3379, 0.8465], ["Sc", 0.064, 0.7041, 0.898], ["Sc", 0.199, 0.6878, 0.7371], ["Sc", 0.6341, 0.6328, 0.9056], ["O", 0.1721, 0.0636, 0.8015], ["O", 0.0307, 0.5181, 0.8869], ["Sc", 0.0036, 0.022, 0.9388], ["Sc", 0.7377, 0.6707, 0.6261], ["Sc", 0.8019, 0.5046, 0.6946], ["Sc", 0.0005, 0.1649, 0.6039], ["Sc", 0.2174, 0.9822, 0.6029], ["O", 0.1271, 0.4077, 0.5299], ["O", 0.1248, 0.6348, 0.7905], ["Sc", 0.8452, 0.0762, 0.8112], ["O", 0.7692, 0.0232, 0.8621], ["O", 0.5273, 0.6292, 0.7339], ["Sc", 0.9905, 0.2562, 0.877], ["O", 0.495, 0.8688, 0.5563], ["Sc", 0.2053, 0.2115, 0.6625], ["O", 0.9008, 0.1578, 0.9456], ["Sc", 0.2448, 0.1574, 0.9179], ["O", 0.542, 0.4035, 0.8174], ["Sc", 0.9438, 0.6069, 0.5742], ["Sc", 0.1268, 0.4049, 0.7214], ["O", 0.6292, 0.791, 0.6128], ["O", 0.8947, 0.9156, 0.9727], ["Sc", 0.5028, 0.04, 0.9529], ["O", 0.2513, 0.548, 0.8567], ["O", 0.4503, 0.4735, 0.649], ["O", 0.6377, 0.7508, 0.5029], ["Sc", 0.7002, 0.7006, 0.7443], ["O", 0.0009, 0.1972, 0.544], ["Sc", 0.0032, 0.7852, 0.7925], ["Sc", 0.5755, 0.4935, 0.7652], ["Sc", 0.369, 0.8673, 0.9005], ["O", 0.8949, 0.5766, 0.6324], ["O", 0.8679, 0.392, 0.965], ["Sc", 0.4615, 0.7029, 0.52], ["O", 0.1322, 0.1335, 0.4678], ["Sc", 0.44, 0.278, 0.8341], ["O", 0.1706, 0.843, 0.8231], ["O", 0.5387, 0.9195, 0.8216], ["Sc", 0.5376, 0.3346, 0.6649], ["Sc", 0.8008, 0.6334, 0.828], ["Sc", 0.1923, 0.3914, 0.5863], ["O", 0.7297, 0.5856, 0.9504], ["Sc", 0.2364, 0.9271, 0.7727], ["O", 0.6632, 0.5416, 0.5989], ["Sc", 0.0604, 0.4981, 0.8236], ["O", 0.5512, 0.1107, 0.7194], ["Sc", 0.366, 0.2973, 0.7364], ["O", 0.3413, 0.7556, 0.7745], ["O", 0.555, 0.0316, 0.4914], ["O", 0.7431, 0.6616, 0.6867], ["O", 0.1854, 0.4043, 0.6536], ["O", 0.3867, 0.8582, 0.4766], ["O", 0.049, 0.9974, 0.5881], ["O", 0.4598, 0.8836, 0.6664], ["Sc", 0.1173, 0.0882, 0.5243], ["O", 0.0581, 0.3824, 0.7736], ["O", 0.9461, 0.9364, 0.8189], ["O", 0.0481, 0.7446, 0.5565], ["O", 0.2984, 0.4524, 0.7289], ["O", 0.8486, 0.727, 0.7759], ["O", 0.7787, 0.1973, 0.4961], ["O", 0.2694, 0.0529, 0.6533], ["Sc", 0.8743, 0.5089, 0.9181], ["Sc", 0.4153, 0.9719, 0.5213], ["O", 0.8944, 0.4847, 0.8148], ["Sc", 0.5509, 0.9981, 0.7667], ["Sc", 0.2604, 0.6998, 0.8288], ["O", 0.6389, 0.6431, 0.8026], ["O", 0.2684, 0.0049, 0.8886], ["Sc", 0.3654, 0.6106, 0.9028], ["O", 0.2825, 0.6838, 0.5174], ["Sc", 0.7429, 0.2357, 0.9328], ["O", 0.7353, 0.7508, 0.873], ["O", 0.1514, 0.0777, 0.9639], ["O", 0.5224, 0.1449, 0.8091], ["O", 0.3347, 0.3017, 0.8875], ["O", 0.724, 0.381, 0.6651], ["O", 0.8147, 0.2521, 0.732], ["Sc", 0.4446, 0.7797, 0.7175], ["O", 0.6603, 0.098, 0.9641], ["O", 0.5797, 0.3345, 0.6047], ["O", 0.4813, 0.7234, 0.9329], ["O", 0.1154, 0.5608, 0.5974], ["O", 0.9594, 0.2073, 0.8147], ["O", 0.0289, 0.1833, 0.6646], ["O", 0.9661, 0.6619, 0.9429], ["Sc", 0.1488, 0.2347, 0.7944], ["O", 0.9598, 0.4162, 0.6917], ["O", 0.1546, 0.5778, 0.4664], ["O", 0.5395, 0.3481, 0.7308], ["O", 0.5933, 0.2518, 0.8847], ["Sc", 0.5965, 0.0479, 0.8542], ["O", 0.3331, 0.4485, 0.5647], ["O", 0.2753, 0.825, 0.6004], ["O", 0.8279, 0.738, 0.5745], ["O", 0.8309, 0.3205, 0.8886], ["O", 0.4558, 0.5488, 0.4974], ["Sc", 0.5153, 0.7612, 0.8065], ["O", 0.1658, 0.2243, 0.6015], ["Sc", 0.3113, 0.527, 0.6769], ["O", 0.7128, 0.0579, 0.7762], ["O", 0.9183, 0.3879, 0.4663], ["O", 0.815, 0.9348, 0.4624], ["Sc", 0.9494, 0.8861, 0.5548], ["O", 0.8822, 0.453, 0.5592], ["O", 0.6277, 0.3327, 0.9611], ["Sc", 0.7305, 0.0427, 0.4997], ["Sc", 0.8818, 0.3417, 0.781], ["Sc", 0.1207, 0.9808, 0.8539], ["Sc", 0.7433, 0.3864, 0.6032], ["O", 0.4457, 0.6552, 0.5791], ["Sc", 0.6816, 0.8241, 0.5568], ["Sc", 0.1924, 0.4205, 0.8954], ["O", 0.0657, 0.1094, 0.8879], ["Sc", 0.2032, 0.6986, 0.5704], ["Sc", 0.477, 0.3484, 0.9245], ["O", 0.7409, 0.2784, 0.8061], ["O", 0.7386, 0.504, 0.7483], ["Sc", 0.6583, 0.2147, 0.7556], ["Sc", 0.4188, 0.0404, 0.687], ["O", 0.39, 0.2365, 0.6777], ["O", 0.4052, 0.1706, 0.9483], ["O", 0.3312, 0.3733, 0.4662], ["O", 0.5044, 0.5064, 0.9025], ["O", 0.8593, 0.2564, 0.6167], ["O", 0.7431, 0.5256, 0.8745], ["Sc", 0.8587, 0.8666, 0.8684], ["O", 0.3823, 0.9124, 0.9679], ["O", 0.1942, 0.2475, 0.726], ["O", 0.235, 0.7498, 0.8983], ["O", 0.109, 0.2983, 0.9286], ["O", 0.3164, 0.2756, 0.7939], ["Sc", 0.6875, 0.369, 0.8528], ["O", 0.1243, 0.5782, 0.6992], ["O", 0.273, 0.0324, 0.5474], ["O", 0.0119, 0.886, 0.8991], ["O", 0.3197, 0.6887, 0.6918], ["Sc", 0.494, 0.4879, 0.5909], ["Sc", 0.4579, 0.8019, 0.6117], ["Sc", 0.8845, 0.2646, 0.677], ["O", 0.7838, 0.9553, 0.5482], ["Sc", 0.9648, 0.3485, 0.5227], ["O", 0.3799, 0.9623, 0.7393], ["O", 0.1192, 0.8332, 0.7449], ["O", 0.4162, 0.732, 0.8552], ["Sc", 0.0465, 0.5216, 0.6519], ["O", 0.2563, 0.5266, 0.9387], ["O", 0.5091, 0.979, 0.8998], ["O", 0.9557, 0.7162, 0.8482]]}, "definitions": "The barrier for holes is the channel's valence edge less the insulator's, and that for electrons is the insulator's conduction edge less the channel's. By our own rule, the glass's valence edge passes over one filled level for every 20 anions, which in oxides usually puts it 0.2 to 0.7 eV under the highest, and with nitrogen can put it further. Its conduction edge passes over up to as many empty levels that are spread over fewer than ten atoms.", "run_times": ["r²SCAN and HSE06 on the channel's crystal in our DFT code (8 atoms): 28 s on 16 vCPUs (AMD EPYC).", "melt, quench and vibrations of the glass with PET-MAD, 6 runs (105 atoms): 959 to 2,937 s each on 4 vCPUs (AMD EPYC, Intel Xeon).", "r²SCAN relaxation of the glass in our DFT code, 6 runs (105 atoms): 75 to 466 s each on 16 vCPUs (AMD EPYC, Intel Xeon).", "levels of the glass in our DFT code, once with HSE06 and twice with dielectric-dependent PBE0, 6 runs (105 atoms): 253 to 497 s each on 16 vCPUs (AMD EPYC).", "melt and quench of the insulator on the channel with PET-MAD, 10 runs (245 atoms): 768 to 1,720 s each on 16 vCPUs (AMD EPYC, Intel Xeon).", "r²SCAN relaxation of the stack in our DFT code, 10 runs (245 atoms): 176 to 704 s each on 16 vCPUs (AMD EPYC, Intel Xeon)."]}